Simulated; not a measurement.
{"formula": "YbB6", "space_group": "Pm-3m", "property": "relaxed structure and ground state", "method": {"name": "PBEsol", "program": "dft", "in_general": "The crystal is relaxed with density functional theory in a plane-wave PAW code, using PBEsol, a GGA functional, with spin. DFT starts from a learned potential's guess (PET-MAD or PET-OMat) where that lies near the starting structure, and from the starting structure too where the guess goes far. A few collinear magnetic orders are tried wherever a moment survives, and the relaxation keeps the starting symmetry unless such an order lowers it. All this is at 0 K, for perfectly ordered crystals, without zero-point energy, spin–orbit coupling, a Hubbard U or long-range dispersion forces.", "caveats": ["PBEsol puts Yb's filled 4f levels too high, which narrows the gap of a compound of divalent Yb or closes it, and its volume can be 10% too small."]}, "notes": ["PBEsol puts Yb's filled 4f levels too high, which narrows the gap of a compound of divalent Yb or closes it, and its volume can be 10% too small."], "values": {"volume_Å3_per_atom": 9.83, "density_g_per_cm3": 5.74, "formation_energy_eV_per_atom": -0.398, "band_gap_eV": 0.0, "magnetic_order": "none"}, "structure": {"cell": {"a": 4.097}, "sites": [["Yb", "1a", 0, 0, 0], ["B", "6f", 0.2002, 0.5, 0.5]], "relaxed_in": "PBEsol", "starting_structure": "a calculated one from the Materials Project", "before_relaxation": {"space_group": "Pm-3m", "cell": {"a": 4.128}, "sites": [["Yb", "1a", 0, 0, 0], ["B", "6f", 0.2014, 0.5, 0.5]]}}, "notes_on_the_results": {"notes": ["Relaxed YbB₆: space group Pm-3m, 7 atoms in the primitive cell, 9.83 Å³ per atom, 5.74 g/cm³", "Neighbours: Yb has 24 B at 3.01 Å. B has 5 B (1 at 1.64 and 4 at 1.74 Å) and 4 Yb at 3.01 Å.", "Formation energy: −0.398 eV per atom, from fcc Yb (space group Fm-3m) and α-rhombohedral B (space group R-3m).", "Magnetism: no moments survive from a start with parallel spins.", "Band gap (PBEsol): none, as the valence and conduction bands overlap, by at least 0.03 eV. The density of states at the Fermi level, averaged over about 0.1 eV, is 0.26 per eV per atom."]}, "run_times": {"this_calculation": ["PBEsol single point, 5 runs (7 atoms): from 1 s (864 k-points) to 3 s (500 k-points, spin-polarised, light settings) on 4 vCPUs, summing to 9 s.", "PBEsol relaxation (7 atoms, 256 k-points, 5 steps): 3 s on 4 vCPUs (AMD EPYC).", "PBEsol single point with band energies, 3 runs (7 atoms, 686 k-points): from 2 s (bands at 32 k-points) to 5 s (bands at 387 k-points) on 4 vCPUs (AMD EPYC), summing to 10 s.", "Together these used 88 vCPU-seconds."]}}